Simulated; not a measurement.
{"formula": "Mn3B4", "space_group": "Immm", "property": "an error bar on a formation energy", "method": {"name": "BEEF-vdW's ensemble, starting from the crystal as relaxed in r²SCAN", "program": "VASP 6.6.1", "settings": {"compare": "elements"}, "run_in": "BEEF-vdW", "as_run": ["Energies in BEEF-vdW, by VASP. Each spread is one standard deviation over its ensemble of functionals, with the structures and densities held.", "The crystal was relaxed again in BEEF-vdW, from its ground state's magnetic order, and its volume fell by 0.4%."], "by_quantity": ["formation energy: BEEF-vdW, with its ensemble's spread"], "in_general": "The crystal, its elements and competing phases are relaxed in BEEF-vdW, which has an ensemble of variants (Wellendorff et al., 2012). All variants are GGAs with the same dispersion, so their spread misses shared errors. Of our 124 nonmagnetic compounds, 65% had a measured enthalpy within one spread. BEEF-vdW's formation enthalpies averaged 0.18 eV per atom too shallow for insulators, 0.12 for carbides, nitrides and borides, and about right for intermetallics. VASP gives the energies, their parts, forces and stresses, and ASE makes the ensemble's members from the parts. Our own scripts step the structures to their minima, take differences between phases, and work out the members' spread and shares."}, "notes": ["Energies in BEEF-vdW, by VASP. Each spread is one standard deviation over its ensemble of functionals, with the structures and densities held.", "It wasn't set against any competing phase.", "All the ensemble's functionals are GGAs, so its spread leaves out what a U or exact exchange would do to d or f electrons with moments. Our 124 test compounds had no moments."], "values": {"formation_energy_in_BEEF-vdW_in_eV_per_atom": -0.417, "spread_of_the_formation_energy_over_BEEF-vdW's_ensemble_in_eV_per_atom": 0.109}, "structure": {"cell": {"a": 2.943, "b": 3.004, "c": 12.876}, "sites": [["Mn", "2a", 0, 0, 0], ["Mn", "4j", 0.5, 0, 0.1873], ["B", "4i", 0, 0, 0.4334], ["B", "4j", 0.5, 0, 0.3585]], "relaxed_in": "r²SCAN", "starting_structure": "a measured one from the Crystallography Open Database"}, "notes_on_the_results": {"notes": ["The crystal was relaxed again in BEEF-vdW, from its ground state's magnetic order, and its volume fell by 0.4%.", "Formation energy: −0.417 eV per atom, with a spread of 0.109, from α-Mn (space group I-43m, taken as ferrimagnetic, unlike the real metal) and α-rhombohedral B (space group R-3m)."], "on_the_method": {"uncertainty_of_the_calculation": {"formation energy": "0.11 eV per atom"}}}, "run_times": {"this_calculation": ["VASP, BEEF-vdW single point, 2 runs (7 atoms, spin-polarised): 34 s (72 k-points, light settings) and 2.4 min (800 k-points) on 16 vCPUs (AMD EPYC).", "The learned potential PET-OMat, finite-difference Hessian to precondition DFT's relaxation, 2 runs (7 atoms): 11 to 13 s each on 4 vCPUs (AMD EPYC).", "VASP, BEEF-vdW relaxation, 2 runs (7 atoms, spin-polarised, 3 steps): 2.9 min (384 k-points) and 5.8 min (800 k-points) on 16 vCPUs (AMD EPYC).", "VASP, BEEF-vdW single point with its error ensemble, 2 runs: 36 s (12 atoms, 6×6×6 k-mesh) and 2.4 min (7 atoms, 800 k-points, spin-polarised) on 16 vCPUs (AMD EPYC).", "VASP, BEEF-vdW single point with its error ensemble (29 atoms, 6×6×6 k-mesh, spin-polarised): 30 min on 32 vCPUs (AMD EPYC).", "Together these used 20 vCPU-hours."]}}